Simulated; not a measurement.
{"material": "amorphous SiO₂/largely crystalline HfO₂ with an oxide layer of 75% P and 25% Y", "family": "dipole layers between amorphous silica and largely crystalline hafnia", "design": {"dopant": "P", "codopant": "Y", "share": 25}, "added_cations_1e14_per_cm2": {"P": 5.44, "Y": 1.81}, "method": "Learned potentials made this structure. NEP89 quenched the two films, and PET-MAD relaxed them, and then, with every mass set to 25 u, melted the middle of the stack at 5000 K, held it at 3200 K for 4.5 ps, cooled it to 1400 K in 9 ps and then to 100 K, and relaxed it. r²SCAN at 500 eV (PAW, Γ point, dipole correction) then relaxed it for up to 12 steps, towards 0.12 eV/Å. Atoms tagged 0 stayed where the potentials put them, and those tagged 2 moved as one body. The undoped stacks' and crystalline oxides' values were calculated beforehand in the DFT code, with the same PAW files. A threshold shift is the vacuum step of a blank, which is the same stack with a layer of HfO₂, less this stack's. Each film's order is measured by the strongest Bragg peak of its outermost 12 cations, which is 1 in a perfect crystal. With only that many atoms, even a glass has a sizeable peak by chance. They are mostly atoms that are held during the melt, so either film can be less ordered nearer the layer. A cell counts only if a chain of bonds to oxygen joins the silica to the hafnia. By our own rule, a bond is within 1.25 times the sum of two covalent radii, or 3.1 Å for Ag, Cd, Hg, Tl, Pb, Bi and Po. This test wasn't applied to the blank's cells, or to those of the check against measurements. In trials with P alone, no chain of bonds joined the silica to the hafnia in 3 of 16 cells. The shift of such a cell is that of two separate faces with the oxide between them, and not of a bonded gate stack.", "check_against_measurements": "This method missed its check: for six elements, differences between mean shifts were 0.32 V off, where 0.25 was allowed and predicting no change gives 0.44. That supports a large change's direction, and not its size. The other quantities are unchecked. No measured shift was compared for P. Measured with Y alone, in other stacks: −0.14 V for 0.1 nm of its oxide, and −0.22 V for 0.7 nm (Zheng et al., IEEE Transactions on Electron Devices, 2022).", "limits": "There is no silicon channel, gate metal or fixed charge, and the layer was put at the interface by hand. The potentials have no explicit long-range electrostatics. PET-MAD's energies favour large dipoles more than r²SCAN's do, so it probably exaggerates differences between layers. The slab's free faces can set its gap. The melt's height is fixed by an assumed volume for each oxide, which the added thickness mostly repeats.", "zero_of_the_shifts": "The blank only adds HfO₂ to HfO₂, which should shift nothing, yet its vacuum step lies 0.26 ± 0.05 V from that of the stack with no layer, for an unknown cause. So the zero of these shifts is unsure by about that much, and those from the blank were mostly more negative than the measured ones.", "threshold_shift_of_all_cells_V": {"mean": -0.42, "standard_error": 0.111, "cells": 114, "mean_from_the_stack_with_no_layer": -0.139}, "r2SCAN": {"vacuum_step_hafnia_less_silica_eV": -0.125, "slab_gap_eV": 3.932, "highest_filled_state_shares": {"O": 0.95, "Si": 0.0, "Hf": 0.05, "P": 0.0, "Y": 0.0}, "lowest_empty_state_shares": {"O": 0.6, "Si": 0.39, "Hf": 0.0, "P": 0.01, "Y": 0.0}, "threshold_shift_V": -1.105, "largest_force_left_eV_per_angstrom": 0.059, "dopants": {"P": {"effective_coordination_number": 3.92, "oxygen_bond_angstrom": 1.539, "share_of_its_oxygens_on_Si": 0.25, "share_of_its_oxygens_on_Hf": 0.58}, "Y": {"effective_coordination_number": 5.56, "oxygen_bond_angstrom": 2.3, "share_of_its_oxygens_on_Si": 0.08, "share_of_its_oxygens_on_Hf": 0.58}}, "strongest_Bragg_peak_of_the_outermost": {"Hf": 1.0, "Si": 0.44}, "fewest_bonds_to_cut_to_part_the_films": 4, "Si_O_Si_bridges": 44, "oxygens_on_one_Si": 8, "O_O_bonds": 0}, "structure_from_the_learned_potentials": {"cell_angstrom": [10.5, 10.5, 30.0], "elements": "O Si O O Si Si O O O O O Si O Si O Si O O Si O O O O Si Si O Si O Si O Si O O O Si Si O O Si O O O Si O Si O Si Si Si O O O Si Si O O O Si O O O O O O O Si O O O O O O O O O Hf Hf O O O O O O O O Hf O O O O O O O Hf O O O O O O Hf Hf O O O O Hf O Hf Hf O O O Hf Hf O O O O Hf O O O Hf O Hf O O O Hf Hf Hf O Hf O Hf O Hf Hf Hf Hf O O Hf O O O P P O P O O O O O O P O O O O P O O Y P O Y O", "tags": "10000011001001100010110110111100101010111001000100110000111000100000101021221112222212211222121221111221111112211112122111212222222222111122111111111111111111111111111111", "positions_angstrom": [[8.421, 9.405, 9.586], [5.124, 1.172, 6.173], [5.323, 3.706, 8.511], [8.865, 1.651, 5.876], [7.66, 2.62, 6.394], [10.136, 1.412, 6.846], [7.834, 1.506, 12.231], [3.718, 0.227, 10.557], [8.237, 4.099, 6.142], [4.528, 6.225, 8.517], [2.135, 10.25, 12.574], [8.641, 9.618, 8.002], [7.549, 8.554, 5.151], [3.409, 0.689, 12.119], [5.656, 1.251, 15.912], [0.167, 6.698, 8.537], [8.772, 8.165, 7.3], [3.753, 8.69, 8.978], [2.825, 9.983, 9.41], [9.89, 0.076, 7.724], [10.023, 4.283, 10.109], [4.57, 0.465, 13.223], [0.75, 8.021, 7.74], [0.867, 9.712, 11.725], [4.723, 0.372, 14.899], [2.434, 0.303, 8.036], [8.111, 7.866, 10.032], [0.224, 8.231, 12.14], [2.424, 3.362, 10.899], [3.349, 4.237, 9.911], [5.025, 7.752, 8.561], [9.002, 6.321, 5.332], [6.135, 1.962, 10.289], [10.246, 2.674, 7.874], [9.376, 1.62, 11.764], [6.013, 2.256, 8.707], [10.183, 0.269, 12.075], [3.163, 4.462, 7.113], [10.388, 2.826, 9.454], [1.403, 2.498, 9.94], [9.883, 5.834, 12.256], [3.552, 1.296, 5.792], [1.809, 5.321, 6.811], [3.197, 0.674, 15.385], [9.44, 5.14, 6.36], [1.423, 5.681, 8.364], [2.34, 0.419, 6.426], [10.444, 4.422, 11.689], [8.935, 7.883, 5.692], [7.305, 10.165, 7.278], [1.416, 9.575, 10.182], [9.942, 3.031, 12.399], [4.047, 4.688, 8.505], [1.264, 8.144, 6.191], [5.156, 1.198, 7.81], [0.493, 4.634, 6.091], [6.523, 7.651, 9.517], [6.663, 2.476, 11.712], [9.375, 1.775, 10.15], [9.471, 5.82, 7.838], [0.996, 1.225, 6.021], [10.416, 8.448, 5.288], [1.555, 4.432, 11.777], [2.024, 6.709, 5.945], [6.22, 2.295, 5.682], [6.49, 9.203, 6.23], [7.465, 2.416, 7.999], [5.609, 8.139, 7.085], [9.658, 7.198, 9.744], [2.268, 9.375, 5.904], [3.07, 2.282, 11.915], [5.518, 10.246, 5.495], [4.404, 5.063, 24.799], [6.116, 4.706, 17.026], [6.888, 10.312, 23.032], [8.363, 3.312, 24.418], [4.481, 6.694, 20.709], [5.526, 8.37, 21.025], [9.36, 1.252, 17.104], [1.639, 3.309, 23.033], [4.406, 8.561, 24.796], [6.886, 3.313, 23.036], [9.611, 3.32, 22.831], [4.407, 1.562, 24.796], [3.406, 6.555, 15.902], [5.774, 5.063, 23.326], [4.364, 10.314, 22.839], [3.667, 1.663, 18.342], [2.596, 7.195, 20.181], [1.639, 6.808, 23.035], [1.964, 1.557, 24.846], [9.658, 1.564, 24.785], [1.119, 2.804, 16.429], [0.525, 5.059, 23.318], [0.195, 6.966, 19.178], [7.218, 8.563, 24.847], [1.963, 5.056, 24.848], [0.142, 1.598, 21.208], [8.088, 7.105, 18.62], [8.126, 1.595, 20.79], [9.973, 3.365, 17.37], [0.528, 8.558, 23.316], [4.36, 6.814, 22.84], [5.598, 5.074, 21.309], [8.213, 8.681, 20.699], [0.338, 3.652, 19.134], [2.982, 2.284, 16.47], [5.907, 3.297, 19.226], [5.06, 5.326, 15.501], [0.529, 1.558, 23.315], [7.219, 1.561, 24.846], [5.795, 8.772, 17.415], [8.354, 5.101, 20.431], [9.301, 0.017, 20.823], [9.364, 3.217, 20.652], [1.964, 8.56, 24.846], [5.23, 9.303, 15.035], [6.888, 6.812, 23.036], [1.641, 10.309, 23.03], [7.305, 5.087, 18.514], [9.959, 9.216, 16.988], [5.708, 6.592, 19.146], [9.657, 5.064, 24.792], [4.619, 3.451, 20.637], [9.659, 8.56, 24.787], [8.364, 6.81, 24.419], [4.359, 3.317, 22.841], [9.611, 6.813, 22.831], [7.217, 5.062, 24.849], [3.109, 3.308, 24.425], [8.365, 10.31, 24.416], [5.776, 1.561, 23.324], [9.614, 10.312, 22.831], [3.111, 10.308, 24.422], [0.3, 5.164, 21.225], [6.641, 8.464, 19.262], [3.265, 4.734, 20.165], [9.298, 6.921, 20.629], [3.111, 6.808, 24.425], [5.777, 8.562, 23.324], [1.477, 8.652, 19.378], [9.001, 5.082, 17.05], [3.879, 3.728, 15.631], [1.469, 5.373, 19.585], [5.462, 0.157, 19.213], [8.336, 3.126, 18.622], [4.042, 1.493, 20.775], [9.509, 7.323, 12.564], [4.025, 0.649, 19.481], [7.044, 4.136, 11.843], [2.102, 6.733, 16.682], [5.572, 2.755, 12.906], [4.976, 5.249, 13.228], [1.99, 5.492, 17.634], [0.834, 6.807, 15.851], [6.192, 7.07, 15.578], [2.181, 8.014, 17.573], [6.247, 8.552, 15.96], [8.054, 10.229, 18.502], [0.314, 8.674, 21.126], [7.677, 8.992, 15.798], [6.841, 4.358, 14.471], [6.103, 4.249, 13.166], [8.246, 7.681, 11.68], [2.984, 10.043, 19.568], [6.663, 1.648, 17.889], [9.454, 10.378, 17.788], [10.455, 10.388, 19.03], [9.182, 7.265, 16.246], [9.175, 7.443, 13.992]]}, "structure_after_r2SCAN": {"cell_angstrom": [10.5, 10.5, 30.0], "elements": "O Si O O Si Si O O O O O Si O Si O Si O O Si O O O O Si Si O Si O Si O Si O O O Si Si O O Si O O O Si O Si O Si Si Si O O O Si Si O O O Si O O O O O O O Si O O O O O O O O O Hf Hf O O O O O O O O Hf O O O O O O O Hf O O O O O O Hf Hf O O O O Hf O Hf Hf O O O Hf Hf O O O O Hf O O O Hf O Hf O O O Hf Hf Hf O Hf O Hf O Hf Hf Hf Hf O O Hf O O O P P O P O O O O O O P O O O O P O O Y P O Y O", "tags": "10000011001001100010110110111100101010111001000100110000111000100000101021221112222212211222121221111221111112211112122111212222222222111122111111111111111111111111111111", "positions_angstrom": [[8.416, 9.409, 9.58], [5.124, 1.172, 6.173], [5.323, 3.706, 8.511], [8.865, 1.651, 5.876], [7.66, 2.62, 6.394], [10.136, 1.412, 6.846], [7.811, 1.528, 12.243], [3.66, 0.302, 10.477], [8.237, 4.099, 6.142], [4.528, 6.225, 8.517], [2.12, 10.264, 12.512], [8.641, 9.618, 8.002], [7.549, 8.554, 5.151], [3.349, 0.744, 12.032], [5.59, 1.396, 15.675], [0.167, 6.698, 8.537], [8.772, 8.165, 7.3], [3.753, 8.69, 8.978], [2.798, 9.966, 9.394], [9.89, 0.076, 7.724], [9.963, 4.314, 10.102], [4.593, 0.569, 13.022], [0.75, 8.021, 7.74], [0.835, 9.715, 11.701], [4.651, 0.522, 14.697], [2.434, 0.303, 8.036], [8.101, 7.865, 10.002], [0.17, 8.25, 12.131], [2.374, 3.423, 10.881], [3.34, 4.26, 9.903], [5.025, 7.752, 8.561], [9.002, 6.321, 5.332], [6.131, 1.895, 10.266], [10.246, 2.674, 7.874], [9.35, 1.645, 11.767], [6.013, 2.256, 8.707], [10.166, 0.291, 12.036], [3.163, 4.462, 7.113], [10.343, 2.858, 9.455], [1.365, 2.558, 9.918], [9.83, 5.865, 12.262], [3.552, 1.296, 5.792], [1.809, 5.321, 6.811], [3.105, 0.849, 15.099], [9.44, 5.14, 6.36], [1.423, 5.681, 8.364], [2.34, 0.419, 6.426], [10.395, 4.462, 11.681], [8.935, 7.883, 5.692], [7.305, 10.165, 7.278], [1.392, 9.541, 10.16], [9.922, 3.06, 12.392], [4.047, 4.688, 8.505], [1.264, 8.144, 6.191], [5.156, 1.198, 7.81], [0.493, 4.634, 6.091], [6.522, 7.65, 9.485], [6.642, 2.472, 11.674], [9.333, 1.81, 10.151], [9.471, 5.82, 7.838], [0.996, 1.225, 6.021], [10.416, 8.448, 5.288], [1.506, 4.508, 11.732], [2.024, 6.709, 5.945], [6.22, 2.295, 5.682], [6.49, 9.203, 6.23], [7.465, 2.416, 7.999], [5.609, 8.139, 7.085], [9.653, 7.204, 9.729], [2.268, 9.375, 5.904], [2.979, 2.331, 11.896], [5.518, 10.246, 5.495], [4.102, 5.288, 24.44], [5.849, 4.86, 16.737], [6.586, 10.536, 22.673], [8.061, 3.537, 24.06], [4.189, 6.901, 20.368], [5.217, 8.588, 20.676], [9.064, 1.468, 16.774], [1.336, 3.533, 22.674], [4.104, 8.785, 24.437], [6.583, 3.538, 22.677], [9.308, 3.545, 22.472], [4.104, 1.786, 24.437], [3.234, 6.721, 15.559], [5.471, 5.288, 22.967], [4.061, 10.539, 22.48], [3.449, 1.854, 18.005], [2.309, 7.404, 19.818], [1.336, 7.033, 22.676], [1.662, 1.781, 24.487], [9.356, 1.789, 24.426], [0.878, 2.933, 16.108], [0.223, 5.284, 22.959], [-0.072, 7.194, 18.734], [6.916, 8.788, 24.488], [1.661, 5.281, 24.489], [-0.143, 1.821, 20.853], [7.856, 7.296, 18.332], [7.856, 1.778, 20.355], [9.726, 3.554, 17.028], [0.226, 8.783, 22.957], [4.058, 7.039, 22.482], [5.296, 5.284, 20.961], [7.942, 8.878, 20.396], [0.088, 3.866, 18.782], [2.751, 2.461, 16.146], [5.688, 3.508, 18.943], [4.86, 5.469, 15.194], [0.226, 1.783, 22.956], [6.917, 1.786, 24.487], [5.546, 8.855, 17.129], [8.09, 5.302, 20.111], [9.039, 0.209, 20.461], [9.1, 3.411, 20.295], [1.662, 8.785, 24.488], [5.086, 9.442, 14.788], [6.585, 7.036, 22.678], [1.339, 10.534, 22.671], [7.041, 5.284, 18.221], [9.845, 9.491, 16.657], [5.477, 6.776, 18.849], [9.354, 5.289, 24.433], [4.337, 3.667, 20.296], [9.356, 8.785, 24.428], [8.062, 7.035, 24.061], [4.056, 3.542, 22.482], [9.309, 7.038, 22.472], [6.914, 5.286, 24.49], [2.807, 3.532, 24.066], [8.062, 10.535, 24.058], [5.473, 1.786, 22.966], [9.312, 10.537, 22.472], [2.808, 10.533, 24.064], [0.035, 5.438, 20.849], [6.379, 8.657, 18.976], [2.99, 4.935, 19.783], [9.056, 7.129, 20.265], [2.808, 7.033, 24.066], [5.474, 8.787, 22.965], [1.233, 8.866, 18.993], [8.775, 5.284, 16.768], [3.662, 3.877, 15.276], [1.207, 5.594, 19.214], [5.235, 0.313, 18.857], [8.107, 3.35, 18.294], [3.863, 1.673, 20.428], [9.442, 7.354, 12.544], [3.81, 0.833, 19.137], [7.015, 4.135, 11.658], [1.929, 6.912, 16.334], [5.53, 2.842, 12.812], [4.888, 5.325, 12.875], [1.784, 5.668, 17.272], [0.676, 6.998, 15.488], [5.982, 7.197, 15.253], [2.008, 8.191, 17.222], [6.066, 8.65, 15.703], [7.865, 10.375, 18.175], [0.046, 8.879, 20.731], [7.504, 9.081, 15.61], [6.754, 4.572, 14.239], [6.038, 4.36, 12.941], [8.197, 7.68, 11.633], [2.753, 10.245, 19.208], [6.5, 1.845, 17.658], [9.248, 10.606, 17.46], [10.246, 10.673, 18.692], [9.074, 7.446, 16.168], [9.025, 7.512, 13.933]]}, "notes_on_the_results": {"note": "This is one small cell. Its step scatters from cell to cell by 0.6 to 1.2 V, depending on the layer, so only the mean of many is a prediction. A state's shares are as the DFT code divides it among the atoms, and another division would give other shares. In 26 of the 114 cells in the mean, cutting 3 bonds or fewer would part the two films. The other 88 have a mean shift of −0.44 ± 0.13 V."}, "run_times": ["melt and quench of 2 cells with the learned potential PET-MAD, 64 runs (170 atoms): 2,610 to 5,539 s each on 4 vCPUs (AMD EPYC, Intel Xeon).", "r²SCAN relaxation, 128 runs (170 atoms): 126 to 662 s each on 16 vCPUs (AMD EPYC, Intel Xeon).", "HSE06 single point, 3 runs (170 atoms): 481 to 887 s each on 16 vCPUs (AMD EPYC, Intel Xeon)."]}